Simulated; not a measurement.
{"material": "amorphous SiO₂/largely crystalline HfO₂ with an oxide layer of 50% B and 50% Ca", "family": "dipole layers between amorphous silica and largely crystalline hafnia", "design": {"dopant": "Ca", "codopant": "B", "share": 50}, "added_cations_1e14_per_cm2": {"B": 3.63, "Ca": 3.63}, "method": "Learned potentials made this structure. NEP89 quenched the two films, and PET-MAD relaxed them, and then, with every mass set to 25 u, melted the middle of the stack at 5000 K, held it at 3200 K for 4.5 ps, cooled it to 1400 K in 9 ps and then to 100 K, and relaxed it. r²SCAN at 500 eV (PAW, Γ point, dipole correction) then relaxed it for up to 12 steps, towards 0.12 eV/Å. Atoms tagged 0 stayed where the potentials put them, and those tagged 2 moved as one body. The undoped stacks' and crystalline oxides' values were calculated beforehand in the DFT code, with the same PAW files. A threshold shift is the vacuum step of a blank, which is the same stack with a layer of HfO₂, less this stack's.", "check_against_measurements": "This method missed its check: for six elements, differences between mean shifts were 0.32 V off, where 0.25 was allowed and predicting no change gives 0.44. That supports a large change's direction, and not its size. The other quantities are unchecked. No measured shift was compared for B. No measured shift was compared for Ca.", "limits": "There is no silicon channel, gate metal or fixed charge, and the layer was put at the interface by hand. The potentials have no explicit long-range electrostatics. PET-MAD's energies favour large dipoles more than r²SCAN's do, so it probably exaggerates differences between layers. The slab's free faces can set its gap. The melt's height is fixed by an assumed volume for each oxide, which the added thickness mostly repeats.", "note": "This is one small glass. Its step scatters from glass to glass by 0.6 to 1.2 V, depending on the layer, so only the mean of many is a prediction. A state's shares are as the DFT code divides it among the atoms, and another division would give other shares.", "zero_of_the_shifts": "The blank only adds HfO₂ to HfO₂, which should shift nothing, yet its vacuum step lies 0.26 ± 0.05 V from that of the stack with no layer, for an unknown cause. So the zero of these shifts is unsure by about that much, and those from the blank were mostly more negative than the measured ones.", "threshold_shift_of_all_cells_V": {"mean": -0.657, "standard_error": 0.076, "cells": 128, "mean_from_the_stack_with_no_layer": -0.392}, "r2SCAN": {"vacuum_step_hafnia_less_silica_eV": -0.323, "slab_gap_eV": 4.081, "highest_filled_state_shares": {"O": 0.95, "Si": 0.0, "Hf": 0.04, "B": 0.01, "Ca": 0.0}, "lowest_empty_state_shares": {"O": 0.64, "Si": 0.12, "Hf": 0.1, "B": 0.01, "Ca": 0.13}, "threshold_shift_V": -1.454, "largest_force_left_eV_per_angstrom": 0.097, "dopants": {"B": {"effective_coordination_number": 3.22, "oxygen_bond_angstrom": 1.4, "share_of_its_oxygens_on_Si": 0.08, "share_of_its_oxygens_on_Hf": 0.83}, "Ca": {"effective_coordination_number": 4.28, "oxygen_bond_angstrom": 2.326, "share_of_its_oxygens_on_Si": 0.63, "share_of_its_oxygens_on_Hf": 0.58}}, "Si_O_Si_bridges": 43, "oxygens_on_one_Si": 10, "O_O_bonds": 0}, "structure_from_the_learned_potentials": {"cell_angstrom": [10.5, 10.5, 29.0], "elements": "O O Si O Si Si Si O O O O Si O O O O O O O Si O Si O Si O Si Si O O Si O Si O O O O O Si O O Si O Si Si O O Si O O O O Si Si O O O Si O Si O O O O O O O O Si O Si Si O O O O O Hf O O Hf Hf Hf O O Hf O O O O O Hf O O Hf Hf Hf Hf O O O O O Hf O Hf O O O Hf O O O O O O O Hf Hf Hf Hf Hf O Hf Hf O O O O O O Hf O O Hf O O O Hf O O Hf O O O B O O Ca O Ca Ca O O O O O B B O B O Ca", "tags": "101011100100100101101010100100100100001110111010000001001110011101100010112121111111211222211212121111211221211222221111112121111111211112211111111111111111111111", "positions_angstrom": [[3.114, 10.44, 12.253], [4.858, 1.587, 7.621], [4.194, 7.814, 10.012], [4.294, 5.002, 6.699], [9.089, 3.565, 9.743], [4.311, 0.153, 13.317], [5.474, 6.63, 14.347], [9.667, 4.363, 6.103], [8.791, 8.791, 8.247], [4.53, 1.731, 13.283], [9.619, 6.216, 7.767], [8.195, 3.984, 6.724], [2.999, 8.879, 10.311], [8.882, 0.385, 5.152], [7.023, 5.058, 6.368], [10.3, 2.507, 9.811], [2.601, 3.229, 5.887], [0.224, 8.863, 12.156], [5.219, 3.773, 10.07], [2.325, 1.642, 5.988], [2.044, 6.833, 17.006], [7.65, 1.052, 5.998], [4.346, 6.31, 10.621], [9.894, 7.629, 8.503], [1.405, 4.905, 15.606], [5.708, 5.776, 6.956], [1.197, 8.036, 6.227], [9.314, 6.73, 12.452], [0.794, 8.129, 7.825], [0.125, 5.529, 6.673], [5.584, 8.533, 10.584], [8.999, 10.402, 8.252], [2.305, 1.253, 7.591], [6.032, 7.6, 13.145], [0.942, 1.291, 5.246], [7.701, 0.554, 7.55], [5.988, 5.991, 8.543], [3.509, 1.893, 8.498], [5.806, 10.148, 12.623], [5.554, 4.548, 17.808], [7.402, 4.141, 11.868], [0.524, 9.231, 5.375], [6.345, 8.69, 12.016], [2.672, 10.414, 10.716], [9.627, 4.922, 10.459], [8.339, 3.732, 8.321], [9.928, 5.255, 12.041], [3.242, 3.494, 8.508], [4.696, 9.592, 7.064], [5.389, 7.23, 6.294], [7.774, 2.646, 5.945], [4.857, 0.524, 6.363], [4.173, 8.086, 6.972], [6.836, 5.475, 11.109], [3.883, 7.493, 8.465], [3.593, 0.827, 5.379], [5.561, 5.312, 10.023], [4.143, 7.208, 15.061], [9.438, 8.073, 11.575], [1.544, 5.079, 7.333], [6.196, 0.616, 5.464], [1.185, 0.393, 10.444], [3.636, 1.065, 9.922], [9.89, 7.598, 10.11], [0.556, 6.672, 5.606], [9.135, 0.261, 9.809], [6.66, 6.284, 15.409], [10.387, 0.167, 5.732], [2.803, 8.039, 6.111], [2.924, 4.26, 7.102], [10.234, 1.112, 10.698], [10.269, 0.291, 7.342], [5.029, 2.778, 20.542], [8.579, 0.975, 20.971], [6.1, 4.506, 22.024], [1.71, 8.194, 13.949], [1.826, 6.252, 23.001], [8.396, 7.569, 17.376], [7.642, 2.845, 19.384], [1.638, 6.391, 19.04], [6.623, 6.159, 17.551], [2.801, 8.62, 15.662], [3.712, 9.346, 17.403], [8.128, 4.64, 17.25], [9.511, 1.003, 22.779], [5.023, 6.234, 20.608], [0.753, 0.806, 19.048], [6.099, 1.005, 22.032], [8.297, 2.753, 23.126], [3.155, 8.004, 22.962], [6.988, 6.258, 21.406], [4.918, 5.275, 13.644], [9.395, 9.797, 17.984], [1.826, 9.749, 23.005], [4.115, 8.002, 21.193], [6.989, 2.754, 21.406], [1.917, 2.657, 18.996], [8.295, 6.248, 23.121], [10.34, 3.045, 19.123], [10.138, 6.291, 19.674], [7.978, 9.632, 15.647], [0.747, 8.35, 19.221], [9.512, 4.504, 22.766], [2.063, 3.038, 17.059], [9.81, 8.757, 16.23], [3.151, 1.001, 22.952], [0.074, 2.745, 22.063], [3.256, 3.626, 15.082], [6.989, 9.755, 21.409], [8.539, 4.514, 21.027], [2.509, 6.41, 21.095], [8.294, 9.749, 23.132], [0.073, 6.251, 22.065], [0.073, 9.749, 22.074], [6.098, 8.005, 22.033], [0.786, 4.498, 23.839], [4.012, 4.507, 21.06], [4.071, 0.995, 21.086], [6.585, 2.792, 17.54], [9.17, 4.68, 18.998], [5.086, 3.359, 14.302], [7.539, 6.256, 19.395], [9.511, 8.004, 22.775], [9.144, 8.049, 19.2], [3.153, 4.505, 22.951], [3.464, 7.894, 19.129], [3.218, 1.06, 19.166], [2.573, 9.72, 21.045], [6.506, 2.98, 15.533], [3.929, 9.981, 14.691], [7.153, 10.084, 17.433], [5.043, 9.747, 20.591], [0.785, 1.004, 23.848], [9.284, 1.261, 19.05], [7.485, 9.626, 19.412], [8.694, 4.432, 12.854], [10.413, 6.807, 15.812], [1.825, 2.75, 22.999], [0.784, 7.998, 23.846], [8.457, 8.032, 21.093], [2.066, 9.82, 18.764], [8.24, 1.412, 17.351], [2.683, 4.573, 19.362], [2.538, 2.698, 21.105], [0.596, 8.834, 13.494], [7.875, 3.047, 10.721], [5.773, 0.972, 17.566], [8.49, 0.255, 13.677], [0.411, 5.299, 17.714], [5.673, 1.925, 11.006], [8.807, 5.298, 15.168], [1.247, 9.467, 16.715], [0.865, 5.015, 12.573], [10.223, 9.455, 14.34], [6.407, 3.242, 12.71], [5.607, 7.998, 17.855], [0.915, 5.969, 16.528], [2.237, 3.823, 15.975], [9.74, 1.216, 12.187], [4.337, 8.37, 18.139], [7.985, 8.874, 11.824], [2.511, 5.732, 13.766]]}, "structure_after_r2SCAN": {"cell_angstrom": [10.5, 10.5, 29.0], "elements": "O O Si O Si Si Si O O O O Si O O O O O O O Si O Si O Si O Si Si O O Si O Si O O O O O Si O O Si O Si Si O O Si O O O O Si Si O O O Si O Si O O O O O O O O Si O Si Si O O O O O Hf O O Hf Hf Hf O O Hf O O O O O Hf O O Hf Hf Hf Hf O O O O O Hf O Hf O O O Hf O O O O O O O Hf Hf Hf Hf Hf O Hf Hf O O O O O O Hf O O Hf O O O Hf O O Hf O O O B O O Ca O Ca Ca O O O O O B B O B O Ca", "tags": "101011100100100101101010100100100100001110111010000001001110011101100010112121111111211222211212121111211221211222221111112121111111211112211111111111111111111111", "positions_angstrom": [[3.154, 10.537, 12.248], [4.858, 1.587, 7.621], [4.237, 7.878, 9.996], [4.294, 5.002, 6.699], [9.111, 3.597, 9.737], [4.365, 0.309, 13.29], [5.492, 6.874, 14.336], [9.667, 4.363, 6.103], [8.791, 8.791, 8.247], [4.524, 1.893, 13.283], [9.619, 6.216, 7.767], [8.195, 3.984, 6.724], [3.034, 8.921, 10.322], [8.882, 0.385, 5.152], [7.023, 5.058, 6.368], [10.325, 2.541, 9.726], [2.601, 3.229, 5.887], [0.252, 8.921, 12.112], [5.199, 3.846, 10.113], [2.325, 1.642, 5.988], [2.087, 7.227, 16.978], [7.65, 1.052, 5.998], [4.404, 6.4, 10.65], [9.894, 7.629, 8.503], [1.432, 5.3, 15.575], [5.708, 5.776, 6.956], [1.197, 8.036, 6.227], [9.303, 6.804, 12.441], [0.794, 8.129, 7.825], [0.125, 5.529, 6.673], [5.626, 8.641, 10.504], [8.999, 10.402, 8.252], [2.305, 1.253, 7.591], [5.991, 7.837, 13.1], [0.942, 1.291, 5.246], [7.701, 0.554, 7.55], [5.988, 5.991, 8.543], [3.509, 1.893, 8.498], [5.849, 10.351, 12.499], [5.572, 5.025, 17.841], [7.457, 4.208, 11.875], [0.524, 9.231, 5.375], [6.368, 8.859, 11.942], [2.705, 10.458, 10.72], [9.662, 4.95, 10.447], [8.339, 3.732, 8.321], [9.963, 5.339, 12.021], [3.242, 3.494, 8.508], [4.696, 9.592, 7.064], [5.389, 7.23, 6.294], [7.774, 2.646, 5.945], [4.857, 0.524, 6.363], [4.173, 8.086, 6.972], [6.888, 5.53, 11.094], [3.883, 7.493, 8.465], [3.593, 0.827, 5.379], [5.587, 5.369, 10.049], [4.133, 7.396, 15.034], [9.452, 8.143, 11.559], [1.544, 5.079, 7.333], [6.196, 0.616, 5.464], [1.225, 0.427, 10.394], [3.672, 1.086, 9.916], [9.902, 7.615, 10.106], [0.556, 6.672, 5.606], [9.167, 0.288, 9.797], [6.715, 6.664, 15.383], [10.387, 0.167, 5.732], [2.803, 8.039, 6.111], [2.924, 4.26, 7.102], [10.286, 1.164, 10.639], [10.269, 0.291, 7.342], [5.043, 3.251, 20.522], [8.591, 1.445, 20.959], [6.104, 4.983, 22.01], [1.742, 8.438, 13.937], [1.83, 6.73, 22.987], [8.429, 8.001, 17.357], [7.663, 3.313, 19.384], [1.658, 6.83, 19.038], [6.648, 6.611, 17.53], [2.804, 8.861, 15.672], [3.706, 9.747, 17.353], [8.136, 5.062, 17.247], [9.515, 1.481, 22.765], [5.032, 6.71, 20.604], [0.771, 1.259, 18.971], [6.103, 1.483, 22.018], [8.301, 3.231, 23.112], [3.159, 8.481, 22.948], [6.992, 6.736, 21.392], [5.022, 5.494, 13.614], [9.411, 10.251, 17.958], [1.83, 10.227, 22.991], [4.122, 8.478, 21.186], [6.993, 3.232, 21.392], [1.93, 3.117, 18.982], [8.299, 6.725, 23.107], [10.356, 3.493, 19.138], [10.162, 6.746, 19.66], [8.033, 10.108, 15.634], [0.763, 8.804, 19.167], [9.517, 4.982, 22.752], [2.085, 3.442, 17.031], [9.829, 9.151, 16.221], [3.155, 1.479, 22.938], [0.078, 3.223, 22.049], [3.234, 3.958, 15.003], [6.993, 10.233, 21.395], [8.542, 4.995, 21.016], [2.513, 6.876, 21.078], [8.298, 10.227, 23.118], [0.077, 6.729, 22.051], [0.077, 10.227, 22.06], [6.102, 8.483, 22.019], [0.79, 4.976, 23.825], [4.026, 4.982, 21.054], [4.076, 1.47, 21.077], [6.597, 3.27, 17.559], [9.187, 5.128, 18.996], [5.073, 3.583, 14.261], [7.558, 6.727, 19.375], [9.515, 8.481, 22.761], [9.165, 8.506, 19.186], [3.157, 4.983, 22.937], [3.482, 8.349, 19.122], [3.23, 1.518, 19.147], [2.574, 10.19, 21.02], [6.459, 3.438, 15.544], [4.078, 10.106, 14.66], [7.183, 10.584, 17.406], [5.052, 10.221, 20.572], [0.79, 1.481, 23.834], [9.304, 1.701, 19.039], [7.5, 10.142, 19.384], [8.758, 4.498, 12.844], [10.434, 7.182, 15.809], [1.829, 3.228, 22.985], [0.788, 8.476, 23.832], [8.462, 8.512, 21.071], [2.091, 10.279, 18.735], [8.256, 1.902, 17.344], [2.715, 5.028, 19.343], [2.549, 3.166, 21.089], [0.598, 8.997, 13.458], [7.907, 3.092, 10.733], [5.784, 1.449, 17.539], [8.498, 0.479, 13.592], [0.45, 5.709, 17.71], [5.685, 2.006, 11.035], [8.856, 5.635, 15.167], [1.258, 9.843, 16.625], [0.918, 5.185, 12.529], [10.184, 9.624, 14.248], [6.45, 3.333, 12.725], [5.611, 8.421, 17.83], [0.94, 6.357, 16.513], [2.247, 4.201, 15.932], [9.827, 1.333, 12.125], [4.346, 8.803, 18.118], [8.011, 8.972, 11.768], [2.562, 5.991, 13.694]]}, "run_times": ["melt and quench of 2 cells with the learned potential PET-MAD, 64 runs (162 atoms): 2,116 to 6,489 s each on 4 vCPUs (AMD EPYC, Intel Xeon).", "r²SCAN relaxation, 128 runs (162 atoms): 113 to 1,052 s each on 16 vCPUs (AMD EPYC, Intel Xeon).", "HSE06 single point, 4 runs (162 atoms): 430 to 796 s each on 16 vCPUs (AMD EPYC, Intel Xeon)."]}